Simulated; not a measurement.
{"formula": "Na2LiCe3S6", "space_group": "C2/m", "property": "refractive index and optical absorption", "method": {"name": "r²SCAN by independent particles, moved to HSE06's gap, without excitons, local fields, phonons or spin–orbit coupling", "program": "dft", "known_error": "We have no test on magnets, and in our tests on 54 other crystals with direct gaps over 1.2 eV, it missed the refractive index measured below the gap by 3% on average."}, "notes": ["Spin–orbit coupling, which is left out, splits a partly filled f shell, and may change the gap and this spectrum markedly.", "The onsets share the error of HSE06's gap. We have no test on such magnets, and in our tests on 44 magnetic insulators of 3d metals HSE06 missed the measured gap by 0.7 eV on average.", "Coordinates of k are in the reciprocal axes of the conventional cell.", "The remaining notes are on the crystal's structure and ground state.", "r²SCAN leaves the 4f electron of trivalent Ce at the Fermi level, which can make an insulator a metal. A partly filled 4f shell has several states in r²SCAN, and a calculation can end in one that is up to 0.1 eV per atom above the lowest.", "Beside the open 4f shell of trivalent Ce, Eu or Yb, the gap in r²SCAN usually opens at the 4f levels, and was 4 to 8 times too narrow in our tests on five oxides.", "r²SCAN can choose the wrong magnetic order, or give one to a crystal that really has none."], "caution": "Some of these results are doubtful; see the notes after them.", "values": {"refractive_index_at_long_wavelengths": 2.1, "electronic_permittivity": 4.43, "refractive_index_at_589_nm": 2.18, "refractive_index_at_589_nm_by_polarisation": {"perpendicular to the ab plane": 2.08, "along a": 2.23, "along b": 2.23}, "birefringence_at_long_wavelengths": 0.119, "birefringence_at_589_nm": 0.146, "abbe_number": 16, "onset_of_direct_absorption_at_1_per_μm_eV": 2.86, "onset_above_band_gap_eV": 0.02, "onset_of_direct_absorption_at_10_per_μm_eV": 5.24, "direct_absorption_at_589_nm_per_μm": 0, "efficiency_of_an_ideal_solar_cell_0.5_μm_thick_by_direct_absorption_percent": 5.7}, "structure": {"cell": {"a": 7.193, "b": 12.457, "c": 6.91, "beta": 110.31}, "sites": [["Na", "4g", 0, 0.3335, 0], ["Li", "2a", 0, 0, 0], ["Ce", "2d", 0, 0.5, 0.5], ["Ce", "4h", 0, 0.1669, 0.5], ["S", "4i", 0.2427, 0, 0.741], ["S", "8j", 0.2492, 0.3354, 0.7412]], "relaxed_in": "r²SCAN", "starting_structure": "a calculated one from the Alexandria database"}, "ground_state": {"method": "r²SCAN", "program": "dft", "energy_above_hull_meV_per_atom": 19, "magnetic_order": "ferromagnetic", "kind_of_order_is_decided_in_this_method": false}, "notes_on_the_results": {"notes": ["Every transition is moved up by 2.06 eV, which makes the least direct gap 2.86 eV, as in HSE06. That is also its band gap, to within 0.02 eV.", "The transition across r²SCAN's least direct gap, at the zone-boundary point k = (0.5, 0.5, −0.5), is weak: its Kane energy 2|p|²/m is 0.05 eV, as a mean over polarisations. The first transition at that point whose mean Kane energy is 1 eV or more lies 2.49 eV higher.", "The polarisations' onsets lie close together: their spread, from where one reaches 1 per μm to where all do, is 0.01 eV.", "Up to 10 eV, the mean ε₂, smoothed by 0.1 eV, has peaks of 0.81 at 3.0 eV, 7.0 at 6.1 eV and 9.1 at 8.8 eV.", "Sunlight (AM1.5G) offers 2.8 mA/cm² above the band gap of 2.84 eV, of which a film 500 nm thick on a mirror, with no reflection at its front, absorbs 2.4. With only the radiative loss of a perfect absorber with that gap, a film's efficiency would be 5.7%. That is as uncertain as the absorption near the edge.", "The shift exceeds the gap that it corrects, so the strength of the absorption near the edge is uncertain. Where that absorption is strong, the index is uncertain too, even at long wavelengths. In a magnet one shift for all transitions is crude, and those within an ion's own shell, which colour many such crystals, are missing. r²SCAN misplaces the f levels of Ce, so the transitions from or to them are unreliable.", "The remaining notes are on the crystal's structure and ground state.", "The magnetic order is undecided, since the lowest states are too close to rank with confidence.", "The gap depends on the order: in r²SCAN and on the same k-points, another state, with opposed spins and no net moment, has a gap that is 0.08 eV wider."]}, "run_times": {"this_property": ["HSE06 single point with band energies (12 atoms, 3×3×3 k-mesh, bands at 6 k-points, spin-polarised): 3.6 min on 16 vCPUs (Intel Xeon).", "r²SCAN single point with independent-particle optics, 2 runs (12 atoms, 160 k-points, spin-polarised): 87 s (1 k-point for the optics, 55 empty bands) and 11 min (90 empty bands, k·p interpolation between the k-points) on 16 vCPUs (Intel Xeon).", "Together these used 4.2 vCPU-hours."]}}